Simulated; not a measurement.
{"formula": "Cd3O2S", "space_group": "Cc", "property": "surface energy and band edges", "of": {"face": "(1 1 0)", "terminations": ["half a plane of Cd, with S at 0.27 Å beneath it as cut", "half a plane of Cd, with S at 0.71 Å beneath it as cut"]}, "method": {"name": "r²SCAN on a slab", "program": "dft"}, "notes": ["The cut leaves half of one plane on each side, and a face that ends in a whole plane can have very different values.", "The cut breaks 7.2 Cd–S (2.51 to 2.55 Å) and 4.8 Cd–O (2.19 to 2.22 Å) bonds per nm², for the two new faces together.", "The slab's two sides differ, so its energy and stress are their means, and any pair of numbers is in the order of the terminations.", "The slab is bare and stoichiometric. A learned potential (PET-OMat) chose its cut.", "The remaining notes are on the crystal's structure and ground state.", "The gap of an oxide of Zn, Cd, In or tetravalent Sn in r²SCAN is often half the real one."], "caution": "Some of these results are doubtful; see the notes after them.", "structure": {"cell": {"a": 6.493, "b": 11.371, "c": 6.449, "beta": 108.76}, "sites": [["Cd", "4a", 0, 0.0804, 0], ["Cd", "4a", 0.0561, 0.2263, 0.5059], ["Cd", "4a", 0.0568, 0.3956, 0.0427], ["O", "4a", 0.4116, 0.2587, 0.6427], ["O", "4a", 0.4101, 0.4185, 0.1387], ["S", "4a", 0.4112, 0.0903, 0.1324]], "relaxed_in": "r²SCAN", "starting_structure": "a calculated one from the Alexandria database", "slab": {"atoms": 72, "thickness_A": 16.2, "surface_cell": {"a": 8.43, "b": 9.9, "gamma": 89.1}}}, "values": {"mean_surface_energy_J_per_m2": null, "ionisation_energy_eV": null, "electron_affinity_eV": null}, "ground_state": {"method": "r²SCAN", "program": "dft", "energy_above_hull_meV_per_atom": 88, "magnetic_order": "none"}, "notes_on_the_results": {"notes": ["As cut, the slab seems to have an electric field inside, from a polar cut or from charge that passes between its sides, and it wasn't relaxed. Another termination of this face needn't have one. Such a field tilts a slab's levels, and makes its energy depend on its thickness. So its figures are unreliable, and none is given as a value."], "on_the_method": {"known_error": "None applies, since it gives no value."}}, "run_times": {"this_property": ["The learned potential PET-OMat, first guess at the structure, which DFT may not use (12 atoms): 10 s on 4 vCPUs (AMD EPYC).", "The learned potential PET-OMat, screening and relaxations of candidate slabs, 4 runs (at most 128 atoms): from 78 s (1 face) to 8.4 min (14 faces) on 16 vCPUs (AMD EPYC), summing to 13 min.", "r²SCAN relaxation in a fixed cell, 6 runs (cell with vacuum): from 20 s (24 atoms, 16 k-points, 4 steps) to 2.7 min (108 atoms, 8 k-points, 4 steps) on 16 vCPUs (AMD EPYC), summing to 8.7 min.", "r²SCAN single point, 18 runs: from 17 s (12 atoms, 180 k-points) to 3.9 min (72 atoms, 42 k-points, cell with vacuum) on 16 vCPUs, summing to 25 min.", "r²SCAN single point, 4 runs: from 20 s (12 atoms, 162 k-points) to 31 s (12 atoms, 175 k-points) on 4 vCPUs (AMD EPYC), summing to 1.7 min.", "r²SCAN single point with band energies, 3 runs (cell with vacuum): from 62 s (36 atoms, 25 k-points, bands at 20 k-points) to 4.3 min (108 atoms, 10 k-points, bands at 11 k-points) on 16 vCPUs (AMD EPYC), summing to 9.2 min.", "r²SCAN single point with band energies, 2 runs (12 atoms, bands at 1 k-point): 14 s (80 k-points) and 17 s (100 k-points) on 4 vCPUs (AMD EPYC).", "HSE06 single point (12 atoms, 80 k-points): 22 s on 16 vCPUs (AMD EPYC).", "HSE06 single point, 3 runs (cell with vacuum): from 51 s (24 atoms, 9 k-points) to 4.0 min (72 atoms, 3 k-points) on 16 vCPUs (AMD EPYC), summing to 8.8 min.", "Together these used 17 vCPU-hours.", "These runs were for 5 cuts of its faces together."]}}